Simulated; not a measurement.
{"formula": "IrPt", "space_group": "R-3m", "property": "Mössbauer parameters", "of": {"nucleus": "193Ir"}, "method": {"name": "r²SCAN", "program": "dft", "known_error": "These runs use's own PAW data, which differ from the ground state's."}, "notes": ["Spin–orbit coupling is left out, which can move the gradients at and beside Ir and Pt. In our tests it moved some heavy elements' by next to nothing, and Bi's in Bi₂Se₃ by over half."], "caution": "The crystal's structure or ground state is in some doubt; see the notes after the results.", "structure": {"cell": {"a": 2.752, "c": 26.999}, "sites": [["Ir", "6c", 0, 0, 0.1273], ["Pt", "6c", 0, 0, 0.3768]], "relaxed_in": "r²SCAN", "starting_structure": "a calculated one from the Alexandria database"}, "values": {"sites": {"Ir": {"isomer_shift_mm_per_s": -0.11, "quadrupole_splitting_mm_per_s": 0.51, "Vzz_1e21_V_per_m2": 3.31, "asymmetry": 0, "Vzz_axis": "along c"}}}, "ground_state": {"method": "r²SCAN", "program": "dft", "energy_above_hull_meV_per_atom": 25, "magnetic_order": "none"}, "notes_on_the_results": {"notes": ["The parameters are for atoms at rest. Velocities are for the γ ray of 73 keV. The splitting has the sign of eQVzz, for the ground level's tabulated quadrupole moment Q of +751 mb (Stone, IAEA, INDC(NDS)-0833, 2021).", "By Löwdin's projections in the DFT code, Ir's d orbitals hold 7.84 electrons, and dxy + dx²−y² − (dxz + dyz)/2 − dz² is +0.07, with z along the axis of Vzz. These counts move charge from anions to cations, so they compare only between sites with like neighbours, and to about 0.03 electron. A positive imbalance makes Vzz more positive, but uneven p orbitals, which aren't counted, often outweigh it.", "The isomer shift is against Ir metal, from the density at the nucleus by a straight line that is fitted to the measured shifts of 7 sites. So few sites make the known error itself unsure, and five of them are complex ions, which we calculated in salts of our own choice.", "The remaining notes are on the crystal's structure and ground state.", "Learned potentials relaxed some other structures of this formula and put them higher, and DFT didn't calculate them, so one may still be lower."]}, "run_times": {"this_property": ["r²SCAN single point with electric field gradients (4 atoms, 16,000 k-points): 2.0 min on 4 vCPUs (Intel Xeon).", "r²SCAN single point with electric field gradients on a coarser k-mesh as a check (4 atoms, 6,912 k-points): 75 s on 4 vCPUs (Intel Xeon).", "r²SCAN single point (4 atoms, 3,456 k-points): 17 s on 4 vCPUs (AMD EPYC).", "Together these used 14 vCPU-minutes."]}}